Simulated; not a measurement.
{"formula": "Li2Pd3B", "space_group": "P4_332", "property": "sound speeds, the Debye temperature, and rough estimates of the thermal conductivity", "method": {"name": "Christoffel's equation for sound, starting from the crystal as relaxed in RPBE", "program": "dft", "run_in": "RPBE", "by_quantity": ["Debye temperature, longitudinal speed of sound, transverse speed of sound: RPBE, from the elastic constants"], "in_general": "The elastic constants, from strained cells in the ground state's own method, give the speeds and the Debye temperature. Cahill's model gives the conductivity of a glass, and Slack's formula a rough one for the crystal, with no scattering calculated and the anharmonicity guessed from Poisson's ratio. In our test on 51 measured crystals, with r²SCAN's elastic constants, Slack's was typically off by a factor of 2.6, either way. The ground state's own program gives the stresses. Our own scripts fit the elastic constants to them, and apply the published formulas."}, "caution": "Some of these results are doubtful; see the notes after them.", "values": {"longitudinal_sound_speed_of_a_polycrystal_in_km/s": 4.58, "shear_sound_speed_of_a_polycrystal_in_km/s": 2.03, "Debye_mean_of_the_sound_speeds_in_km/s": 2.26, "highest_sound_speed_in_any_direction_in_km/s": 4.88, "lowest_sound_speed_in_any_direction_in_km/s": 1.49, "acoustic_impedance_of_a_polycrystal_in_MRayl": 32.1, "Debye_temperature_from_the_elastic_constants_in_K": 282, "least_lattice_thermal_conductivity_at_300_K_by_Cahill's_model_in_W/(m_K)": 0.77, "lattice_thermal_conductivity_at_300_K_by_Slack's_formula_in_W/(m_K)": null}, "structure": {"cell": {"a": 6.879}, "sites": [["Li", "8c", 0.4448, 0.4448, 0.4448], ["Pd", "12d", 0.125, 0.6953, 0.5547], ["B", "4a", 0.125, 0.125, 0.125]], "relaxed_in": "RPBE", "starting_structure": "a measured one from the Crystallography Open Database"}, "notes_on_the_results": {"notes": ["Sound, from the elastic constants by the DFT code's RPBE: in a polycrystal 4.58 km/s lengthwise and 2.03 in shear, from a bulk modulus of 109 GPa, a shear modulus of 29.0 GPa and a density of 7.02 g/cm³. Its acoustic impedance is 32.1 MRayl.", "The three waves' speeds in km/s are 4.29, 2.50 and 2.50 along a. Over all directions they range from 1.49 to 4.88.", "Debye temperature: 282 K, from a mean speed of 2.26 km/s, which is over the single crystal's directions and weights the slowest waves most.", "Cahill's model gives 0.77 W/(m K) at 300 K for the conductivity that its lattice would have as a glass, which is roughly the least that it could have.", "In RPBE it is a metal, whose electrons carry and scatter heat, so Slack's estimate is left out.", "A strain moves atoms by up to 0.09 Å, so a constant may depend on the strain's size."]}, "run_times": {"this_calculation": ["RPBE relaxation in a fixed cell for the elastic constants, 3 runs (24 atoms, 10×10×10 k-mesh): from 31 s (3 steps) to 6.2 min (11 steps) on 16 vCPUs (AMD EPYC), summing to 12 min.", "RPBE single point for the elastic constants (24 atoms, 10×10×10 k-mesh): 9 s on 16 vCPUs (AMD EPYC).", "Together these used 3.3 vCPU-hours."]}}